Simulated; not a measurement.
{"formula": "Ca3In12Ga", "space_group": "P4/mmm", "property": "plasma frequency and Fermi velocity", "method": {"name": "r²SCAN", "program": "The DFT code and BoltzTraP2 26.3.1", "known_error": "In our tests on 28 metals, its plasma frequencies missed the measured ones by 13% in the median and were mostly too high, most of all in the magnets Fe and FeSn, at 1.7 and 2.6 times the measured."}, "notes": ["BoltzTraP2 interpolated the bands from 2400 irreducible k-points. The sums over the Fermi surface are at 300 K, without spin–orbit coupling. The plasma frequency is Drude's, unscreened. All electrons are taken to have one mean free path λ, which isn't calculated. Correlations that make electrons heavier are left out."], "structure": {"cell": {"a": 4.65, "c": 18.787}, "sites": [["Ca", "1a", 0, 0, 0], ["Ca", "2g", 0, 0, 0.2536], ["In", "1c", 0.5, 0.5, 0], ["In", "1d", 0.5, 0.5, 0.5], ["In", "2h", 0.5, 0.5, 0.2465], ["In", "4i", 0, 0.5, 0.1263], ["In", "4i", 0, 0.5, 0.3813], ["Ga", "1b", 0, 0, 0.5]], "relaxed_in": "r²SCAN", "starting_structure": "a calculated one from the Alexandria database"}, "values": {"plasma_frequency_eV": 5.57, "rms_fermi_velocity_1e5_m_per_s": 8.87, "resistivity_times_mean_free_path_1e-16_ohm_m2": 14.8, "lowest_plasma_frequency_eV": 4.16, "highest_plasma_frequency_eV": 6.15, "resistivity_times_mean_free_path_along_best_axis_1e-16_ohm_m2": 12.4, "resistivity_times_mean_free_path_along_worst_axis_1e-16_ohm_m2": 24.5}, "ground_state": {"method": "r²SCAN", "program": "dft", "energy_above_hull_meV_per_atom": 60, "magnetic_order": "none"}, "notes_on_the_results": {"notes": ["The plasma frequency is 6.15 eV in the ab plane and 4.16 along c, with a root mean square of 5.57. On their own k-mesh, these sums have 0.38 states per eV and atom at the Fermi level.", "The resistivity times λ is 12.4 × 10⁻¹⁶ Ω m² in the ab plane and 24.5 along c, with a harmonic mean of 14.8."]}, "run_times": {"this_property": ["r²SCAN single point with band energies, 12 runs (16 atoms, 144 k-points): from 12 s (bands at 30 k-points) to 1.9 min (bands at 1,200 k-points) on 16 vCPUs, summing to 11 min.", "BoltzTraP2, band interpolation and Boltzmann transport, 6 runs (16 atoms): from 4 s (10 bands, 30 irreducible k-points) to 45 s (12 bands, 2,400 irreducible k-points) on 4 vCPUs, summing to 91 s.", "Together these used 3.0 vCPU-hours."]}}